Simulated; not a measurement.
{"formula": "Ti3AlC2", "space_group": "P6_3/mmc", "property": "dilute substitutional solute", "of": {"solute": "O", "on_the_site_of": "C"}, "method": {"name": "r²SCAN supercell, relaxed in a fixed cell and corrected for its strain", "program": "dft", "known_error": "In pure non-magnetic metals, plain r²SCAN missed 22 measured heats of solution by 0.13 eV on average and up to 0.5, 32 changes of volume by 0.6 Å³ and up to 3.8, with transition metals' the worst, and 18 bindings with a vacancy by 0.07 eV and up to 0.2, and all three heats at saturation were 0.3 to 0.7 eV too high; no compound was checked."}, "notes": ["One atom of O took the place of one of C in a supercell of 108 atoms that repeats every 9.2 Å, and the atoms were relaxed in the fixed cell."], "values": {"replaces": "C", "heat_of_solution_from_its_element_eV": -5.78, "chemical_potential_of_the_replaced_atom_for_that_heat_from_its_element_eV": -1.88, "heat_of_solution_at_saturation_eV": -0.26, "change_of_volume_Å3_per_solute_atom": -2.4}, "structure": {"cell": {"a": 3.069, "c": 18.631}, "sites": [["Ti", "2a", 0, 0, 0], ["Ti", "4f", "1/3", "2/3", 0.1271], ["Al", "2b", 0, 0, 0.25], ["C", "4f", "1/3", "2/3", 0.5694]], "relaxed_in": "r²SCAN", "starting_structure": "a calculated one from the Materials Project"}, "ground_state": {"method": "r²SCAN", "program": "dft", "energy_above_hull_meV_per_atom": 0, "magnetic_order": "none"}, "notes_on_the_results": {"notes": ["Its heat of solution on C is −5.78 eV, counted from O₂ molecules, so dissolving it gives off heat. That is for the growth of the host that favours the solute most, with a chemical potential, counted from the element at 0 K, of −1.88 eV for C, in equilibrium with solid Ti₃C₂ from Alexandria and solid Ti₂AlC from the Materials Project. At saturation the heat on C is −0.26 eV, with chemical potentials, counted from the elements at 0 K, of −5.20 eV for O and −1.56 eV for C, in equilibrium with solid Al₂O₃ from the Materials Project, solid Ti₂AlC from the Materials Project and solid Ti₆C₃O₂ from Alexandria. That heat depends on how stable solid Ti₆C₃O₂ really is, for which only a predicted structure was used. With little or no cost even then, it may dissolve far beyond the dilute limit, or form a compound that isn't listed. The other elements' sites weren't calculated, and may be cheaper.", "Relaxing moves the nearest atoms: 6 Ti by 0.02 Å outwards on average. The O stays on the site, and as nearest neighbours has 6 Ti at 2.08 to 2.23 Å. By the cell's stress and the host's bulk modulus, each atom of O would shrink the crystal by 2.4 Å³, or 19% of a mean atom's volume. This state has no moments, and no run started with one on the solute.", "No site between the atoms was calculated. The cell was relaxed again after the O had been pushed 0.3 Å off its place, so that no symmetry could hold it. That gained no more than 0.02 eV. A lower form may still have been missed. Zero-point motion and the entropy of vibrations are left out."]}, "run_times": {"this_property": ["Choice of a supercell: 2 s on 16 vCPUs (AMD EPYC).", "r²SCAN single point (12 atoms, 1,764 k-points): 16 s on 4 vCPUs (AMD EPYC 9R45).", "r²SCAN single point, 4 runs: from 9 s (12 atoms, 1,764 k-points) to 2.5 min (108 atoms, 196 k-points) on 16 vCPUs (AMD EPYC), summing to 4.3 min.", "r²SCAN relaxation in a fixed cell, 3 runs (108 atoms, 18 k-points): from 52 s (4 steps) to 2.1 min (5 steps) on 16 vCPUs (AMD EPYC), summing to 3.8 min.", "Together these used 2.2 vCPU-hours.", "Its runs, timed or not, include those on the perfect crystal, but not any shared ones behind its elements' energies and its competing phases."]}}